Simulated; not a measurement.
{"material": "amorphous SiO₂/largely crystalline HfO₂ with an oxide layer of 75% Ba and 25% Ag", "family": "dipole layers between amorphous silica and largely crystalline hafnia", "design": {"dopant": "Ba", "codopant": "Ag", "share": 25}, "added_cations_1e14_per_cm2": {"Ag": 1.81, "Ba": 5.44}, "method": "Learned potentials made this structure. NEP89 quenched the two films, and PET-MAD relaxed them, and then, with every mass set to 25 u, melted the middle of the stack at 5000 K, held it at 3200 K for 4.5 ps, cooled it to 1400 K in 9 ps and then to 100 K, and relaxed it. r²SCAN at 500 eV (PAW, Γ point, dipole correction) then relaxed it for up to 12 steps, towards 0.12 eV/Å. Atoms tagged 0 stayed where the potentials put them, and those tagged 2 moved as one body. The undoped stacks' and crystalline oxides' values were calculated beforehand in the DFT code, with the same PAW files. A threshold shift is the vacuum step of a blank, which is the same stack with a layer of HfO₂, less this stack's.", "check_against_measurements": "This method missed its check: for six elements, differences between mean shifts were 0.32 V off, where 0.25 was allowed and predicting no change gives 0.44. That supports a large change's direction, and not its size. The other quantities are unchecked. No measured shift was compared for Ag. No measured shift was compared for Ba.", "limits": "There is no silicon channel, gate metal or fixed charge, and the layer was put at the interface by hand. The potentials have no explicit long-range electrostatics. PET-MAD's energies favour large dipoles more than r²SCAN's do, so it probably exaggerates differences between layers. The slab's free faces can set its gap. The melt's height is fixed by an assumed volume for each oxide, which the added thickness mostly repeats.", "note": "This is one small glass. Its step scatters from glass to glass by 0.6 to 1.2 V, depending on the layer, so only the mean of many is a prediction. A state's shares are as the DFT code divides it among the atoms, and another division would give other shares.", "zero_of_the_shifts": "The blank only adds HfO₂ to HfO₂, which should shift nothing, yet its vacuum step lies 0.26 ± 0.05 V from that of the stack with no layer, for an unknown cause. So the zero of these shifts is unsure by about that much, and those from the blank were mostly more negative than the measured ones.", "threshold_shift_of_all_cells_V": {"mean": -1.365, "standard_error": 0.095, "cells": 126, "mean_from_the_stack_with_no_layer": -1.102}, "r2SCAN": {"vacuum_step_hafnia_less_silica_eV": 0.185, "slab_gap_eV": 2.15, "highest_filled_state_shares": {"O": 0.96, "Si": 0.0, "Hf": 0.04, "Ba": 0.0, "Ag": 0.0}, "lowest_empty_state_shares": {"O": 0.38, "Si": 0.04, "Hf": 0.02, "Ba": 0.01, "Ag": 0.55}, "threshold_shift_V": -1.888, "largest_force_left_eV_per_angstrom": 0.087, "dopants": {"Ag": {"effective_coordination_number": 1.57, "oxygen_bond_angstrom": 2.16, "share_of_its_oxygens_on_Si": 0.67, "share_of_its_oxygens_on_Hf": 0.33}, "Ba": {"effective_coordination_number": 5.01, "oxygen_bond_angstrom": 2.644, "share_of_its_oxygens_on_Si": 0.41, "share_of_its_oxygens_on_Hf": 0.64}}, "Si_O_Si_bridges": 44, "oxygens_on_one_Si": 8, "O_O_bonds": 0}, "structure_from_the_learned_potentials": {"cell_angstrom": [10.5, 10.5, 29.0], "elements": "O O O O O Si Si Si Si O Si Si O O O O O O O O Si Si O O Si Si O O O O Si O O Si Si O O Si O O Si Si Si Si O Si O O O O O O Si Si O O O Si O O O O O Si O O O O O Si O O Hf O Hf Hf Hf Hf O O O O O O O O O O O Hf O O O O O O O O O O O O O O Hf Hf Hf O O O O O Hf Hf Hf O O O O O Hf Hf Hf Hf Hf Hf O Hf O Hf Hf O O O O O Hf Hf O O Hf O O O Ba O Ba O Ba O O Ag Ba O Ag Ba O Ba O", "tags": "011010011110010011100101011000111100001111111011100001110000000000111001221111211121211221222121121212211212212121211212122122221122111121222112111111111111111", "positions_angstrom": [[1.5, 6.109, 8.374], [6.262, 4.41, 15.2], [10.416, 2.185, 11.251], [9.453, 1.032, 5.047], [0.083, 8.398, 13.608], [4.208, 8.184, 6.052], [9.647, 2.476, 5.842], [2.948, 5.277, 14.046], [1.595, 8.064, 13.361], [3.268, 9.396, 9.9], [8.019, 4.886, 9.213], [3.072, 6.487, 8.241], [7.533, 4.379, 7.744], [6.578, 7.167, 14.944], [8.498, 3.562, 5.429], [2.8, 2.696, 7.366], [1.919, 1.638, 9.423], [4.285, 6.104, 14.449], [2.698, 8.956, 14.177], [9.347, 2.106, 7.405], [7.524, 4.675, 6.157], [5.688, 5.903, 15.374], [7.769, 8.031, 7.486], [2.6, 2.102, 11.782], [6.704, 9.218, 7.516], [0.11, 6.876, 8.728], [5.38, 6.153, 11.861], [3.265, 4.152, 5.282], [8.193, 6.123, 5.773], [9.105, 8.671, 5.246], [1.383, 1.452, 10.919], [6.429, 0.188, 13.433], [9.045, 0.812, 9.56], [6.197, 1.064, 12.15], [9.963, 10.041, 5.559], [0.976, 9.902, 5.039], [5.645, 8.907, 6.331], [2.952, 1.328, 8.231], [5.408, 0.141, 10.978], [3.305, 4.228, 12.895], [5.06, 5.534, 10.434], [1.786, 8.976, 10.535], [8.877, 2.051, 10.599], [3.877, 3.163, 11.845], [9.343, 5.934, 9.308], [2.338, 2.895, 5.81], [7.652, 1.68, 11.589], [3.926, 6.469, 9.662], [6.603, 5.426, 9.785], [3.351, 7.867, 7.406], [0.69, 3.065, 5.678], [9.98, 10.101, 7.181], [4.397, 5.188, 5.92], [4.736, 10.083, 9.597], [5.837, 9.115, 8.914], [4.367, 4.003, 10.534], [5.934, 4.643, 5.717], [2.359, 10.478, 5.654], [3.961, 5.355, 7.489], [3.424, 9.337, 5.232], [2.252, 0.192, 7.286], [2.692, 1.472, 5.06], [4.458, 0.77, 8.495], [8.807, 7.499, 6.379], [10.143, 7.243, 7.242], [4.354, 6.725, 5.305], [2.139, 8.053, 11.79], [8.572, 3.577, 10.075], [5.172, 2.34, 12.387], [9.003, 0.622, 7.962], [7.481, 0.161, 7.533], [1.862, 6.432, 13.71], [3.968, 4.968, 23.532], [5.118, 3.218, 23.957], [8.252, 8.473, 19.843], [0.386, 4.803, 15.938], [0.279, 6.704, 18.617], [0.223, 10.197, 18.496], [10.368, 3.227, 23.961], [4.139, 10.245, 20.162], [4.372, 8.57, 18.24], [1.596, 10.187, 20.258], [2.676, 3.225, 23.908], [6.955, 1.163, 18.077], [5.439, 4.969, 22.143], [9.351, 3.24, 20.059], [6.791, 6.832, 20.345], [5.438, 8.47, 22.14], [10.365, 10.226, 23.956], [5.552, 10.228, 18.669], [7.923, 10.225, 23.906], [7.965, 8.474, 21.949], [5.439, 1.472, 22.138], [4.978, 6.08, 16.85], [2.674, 10.222, 23.903], [9.305, 10.217, 20.018], [2.3, 4.474, 15.284], [2.718, 1.477, 21.948], [4.174, 1.04, 17.938], [2.716, 8.476, 21.944], [9.537, 1.51, 18.32], [5.116, 10.221, 23.953], [5.113, 6.719, 23.955], [3.978, 3.284, 19.568], [5.74, 6.886, 18.575], [1.304, 10.227, 22.43], [3.022, 1.452, 19.742], [7.967, 4.973, 21.951], [10.364, 6.723, 23.957], [0.44, 6.715, 16.535], [7.922, 6.727, 23.906], [6.906, 8.555, 18.272], [6.557, 3.221, 22.431], [8.101, 1.506, 19.806], [1.307, 3.227, 22.432], [9.599, 8.397, 18.261], [4.073, 6.527, 19.684], [7.968, 1.476, 21.95], [6.796, 10.251, 20.311], [7.926, 3.224, 23.908], [2.873, 4.894, 19.879], [3.966, 8.47, 23.529], [9.216, 8.474, 23.534], [8.168, 4.902, 19.819], [6.553, 6.721, 22.432], [9.22, 4.973, 23.535], [2.672, 6.726, 23.899], [3.972, 1.471, 23.532], [1.569, 6.733, 20.289], [0.297, 3.135, 18.638], [6.555, 10.222, 22.431], [0.188, 8.476, 22.144], [1.589, 1.42, 18.342], [6.868, 3.193, 20.255], [1.137, 10.366, 11.103], [1.62, 8.48, 18.359], [9.22, 1.476, 23.535], [2.959, 8.516, 19.849], [0.19, 1.48, 22.144], [2.717, 4.971, 21.946], [1.302, 6.725, 22.428], [9.303, 6.645, 20.03], [0.336, 2.913, 16.523], [0.188, 4.975, 22.142], [2.175, 1.1, 15.81], [0.666, 8.168, 9.611], [2.871, 7.603, 16.327], [1.715, 4.945, 18.25], [5.119, 8.392, 13.026], [1.545, 3.197, 20.31], [9.706, 4.887, 18.078], [9.594, 4.216, 12.55], [8.702, 1.641, 15.94], [0.077, 10.352, 16.456], [6.773, 4.796, 13.028], [9.03, 8.122, 15.515], [9.572, 4.703, 14.556], [5.516, 3.299, 17.533], [6.946, 5.272, 18.313]]}, "structure_after_r2SCAN": {"cell_angstrom": [10.5, 10.5, 29.0], "elements": "O O O O O Si Si Si Si O Si Si O O O O O O O O Si Si O O Si Si O O O O Si O O Si Si O O Si O O Si Si Si Si O Si O O O O O O Si Si O O O Si O O O O O Si O O O O O Si O O Hf O Hf Hf Hf Hf O O O O O O O O O O O Hf O O O O O O O O O O O O O O Hf Hf Hf O O O O O Hf Hf Hf O O O O O Hf Hf Hf Hf Hf Hf O Hf O Hf Hf O O O O O Hf Hf O O Hf O O O Ba O Ba O Ba O O Ag Ba O Ag Ba O Ba O", "tags": "011010011110010011100101011000111100001111111011100001110000000000111001221111211121211221222121121212211212212121211212122122221122111121222112111111111111111", "positions_angstrom": [[1.5, 6.109, 8.374], [6.102, 4.27, 15.345], [10.412, 2.172, 11.246], [9.453, 1.032, 5.047], [0.036, 8.272, 13.706], [4.208, 8.184, 6.052], [9.647, 2.476, 5.842], [2.827, 5.157, 14.148], [1.55, 7.946, 13.443], [3.256, 9.38, 9.92], [7.992, 4.87, 9.234], [3.072, 6.487, 8.241], [7.533, 4.379, 7.744], [6.415, 7.035, 15.18], [8.498, 3.562, 5.429], [2.8, 2.696, 7.366], [1.894, 1.62, 9.403], [4.147, 5.984, 14.611], [2.637, 8.764, 14.352], [9.347, 2.106, 7.405], [7.524, 4.675, 6.157], [5.522, 5.754, 15.575], [7.769, 8.031, 7.486], [2.605, 2.068, 11.753], [6.704, 9.218, 7.516], [0.103, 6.865, 8.739], [5.35, 6.152, 11.905], [3.265, 4.152, 5.282], [8.193, 6.123, 5.773], [9.105, 8.671, 5.246], [1.37, 1.44, 10.909], [6.374, 0.132, 13.435], [9.043, 0.812, 9.555], [6.195, 1.016, 12.148], [9.963, 10.041, 5.559], [0.976, 9.902, 5.039], [5.645, 8.907, 6.331], [2.952, 1.328, 8.231], [5.412, 0.127, 10.961], [3.303, 4.076, 13.061], [5.032, 5.531, 10.478], [1.782, 8.958, 10.588], [8.874, 2.035, 10.619], [3.864, 3.128, 11.902], [9.32, 5.924, 9.296], [2.338, 2.895, 5.81], [7.666, 1.62, 11.612], [3.921, 6.464, 9.662], [6.566, 5.396, 9.802], [3.351, 7.867, 7.406], [0.69, 3.065, 5.678], [9.98, 10.101, 7.181], [4.397, 5.188, 5.92], [4.723, 10.067, 9.604], [5.82, 9.105, 8.896], [4.299, 4.03, 10.611], [5.934, 4.643, 5.717], [2.359, 10.478, 5.654], [3.961, 5.355, 7.489], [3.424, 9.337, 5.232], [2.252, 0.192, 7.286], [2.692, 1.472, 5.06], [4.458, 0.77, 8.495], [8.807, 7.499, 6.379], [10.143, 7.243, 7.242], [4.354, 6.725, 5.305], [2.125, 8.087, 11.876], [8.527, 3.557, 10.096], [5.195, 2.314, 12.354], [9.003, 0.622, 7.962], [7.481, 0.161, 7.533], [1.809, 6.296, 13.631], [3.753, 4.686, 23.78], [4.903, 2.935, 24.204], [8.027, 8.19, 20.092], [0.23, 4.552, 16.186], [0.062, 6.432, 18.867], [0.003, 9.906, 18.784], [10.153, 2.945, 24.208], [3.922, 9.979, 20.41], [4.147, 8.297, 18.489], [1.379, 9.905, 20.492], [2.461, 2.943, 24.155], [6.735, 0.885, 18.309], [5.224, 4.686, 22.39], [9.14, 2.975, 20.294], [6.572, 6.551, 20.578], [5.223, 8.188, 22.388], [10.15, 9.944, 24.203], [5.329, 9.954, 18.921], [7.708, 9.942, 24.154], [7.75, 8.192, 22.196], [5.224, 1.19, 22.385], [4.792, 5.874, 17.039], [2.458, 9.94, 24.151], [9.088, 9.934, 20.274], [2.106, 4.406, 15.385], [2.502, 1.195, 22.196], [3.935, 0.747, 18.157], [2.501, 8.194, 22.191], [9.326, 1.229, 18.573], [4.9, 9.938, 24.201], [4.898, 6.436, 24.203], [3.757, 3.01, 19.768], [5.521, 6.611, 18.818], [1.089, 9.945, 22.678], [2.805, 1.183, 19.994], [7.752, 4.691, 22.199], [10.149, 6.441, 24.204], [0.275, 6.462, 16.768], [7.706, 6.445, 24.154], [6.679, 8.283, 18.524], [6.342, 2.939, 22.678], [7.875, 1.232, 20.057], [1.092, 2.945, 22.68], [9.381, 8.117, 18.508], [3.85, 6.233, 19.903], [7.753, 1.194, 22.197], [6.58, 9.981, 20.552], [7.71, 2.942, 24.155], [2.646, 4.61, 20.122], [3.751, 8.188, 23.777], [9.001, 8.191, 23.782], [7.946, 4.625, 20.067], [6.338, 6.438, 22.679], [9.004, 4.691, 23.783], [2.457, 6.443, 24.147], [3.756, 1.188, 23.779], [1.35, 6.442, 20.521], [0.079, 2.864, 18.879], [6.34, 9.94, 22.678], [-0.027, 8.194, 22.392], [1.36, 1.146, 18.598], [6.65, 2.909, 20.484], [1.117, 10.358, 11.102], [1.41, 8.198, 18.602], [9.005, 1.194, 23.783], [2.745, 8.236, 20.095], [-0.026, 1.197, 22.392], [2.502, 4.688, 22.194], [1.087, 6.442, 22.675], [9.091, 6.362, 20.274], [0.141, 2.64, 16.72], [-0.028, 4.692, 22.39], [1.973, 0.818, 16.142], [0.666, 8.132, 9.653], [2.674, 7.38, 16.541], [1.506, 4.647, 18.462], [5.05, 8.321, 13.25], [1.329, 2.922, 20.546], [9.504, 4.618, 18.298], [9.343, 4.282, 12.711], [8.525, 1.268, 16.218], [-0.125, 10.046, 16.715], [6.534, 4.761, 13.204], [8.968, 7.84, 15.657], [9.481, 4.621, 14.737], [5.306, 3.039, 17.741], [6.724, 4.985, 18.548]]}, "run_times": ["melt and quench of 2 cells with the learned potential PET-MAD, 64 runs (159 atoms): 2,078 to 5,082 s each on 4 vCPUs (AMD EPYC, Intel Xeon).", "r²SCAN relaxation, 126 runs (159 atoms): 127 to 819 s each on 16 vCPUs (AMD EPYC, Intel Xeon).", "HSE06 single point, 4 runs (159 atoms): 568 to 1,014 s each on 16 vCPUs (AMD EPYC, Intel Xeon)."]}